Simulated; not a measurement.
{"formula": "Ca4Bi2Te", "space_group": "I-42d", "property": "lattice thermal conductivity", "of": {"temperature_K": 300}, "method": {"name": "the phonons' Boltzmann equation with three-phonon, four-phonon and isotope scattering, and wave-like tunnelling between branches, on forces from r²SCAN+rVV10", "program": "The DFT code, phono3py 4.13 and FourPhonon 1.3, with our own scripts for the force constants", "known_error": "In our test of r²SCAN near 300 K on 44 crystals that are bonded in three dimensions, it lay typically 13% above single crystals' measured values and 50% above polycrystals', and one in ten was off by a factor of 2."}, "notes": ["The crystal is taken as perfectly ordered, and any mixing of its elements on one kind of site, as in a solid solution, would usually lower the conductivity, and greatly if their masses differ widely.", "The conductivity is a mean over directions, for the perfect lattice as it is at 0 K, whether or not that survives to this temperature.", "The force constants were fitted to the forces in 100 randomly displaced supercells, with Born charges found by perturbation theory with r²SCAN.", "The strongest bonds set the cubic forces' share, which says little of a loosely held atom.", "The carriers' medians are weighted by the heat that each mode carries, and that of the free path needn't be the product of the other two. These medians follow whichever modes still carry the heat, so more scattering can raise them.", "Branches are counted from the lowest at each wavevector.", "The phonons' mesh has 686 wavevectors, and a listed mode's share of the heat is that of all its equivalent wavevectors together. The modes nearest Γ also stand for the longer waves that the mesh misses, so their shares, and those of the lowest frequencies, depend on the mesh.", "Tunnelling between branches is in the conductivity, and is left out of the shares of the heat and of the medians.", "Wavevectors q are in the reciprocal axes of the conventional cell.", "The vibrations are calculated without spin–orbit coupling, which can shift them with such heavy atoms.", "The remaining notes are on the crystal's structure and ground state.", "Without spin–orbit coupling, the gap in r²SCAN+rVV10 of a compound of Pb, Bi or Po can be far wider than the real one, as it is in PbTe and Bi₂Te₃.", "With spin–orbit coupling a gap in r²SCAN+rVV10 is usually too narrow, so it needn't be nearer the real one than the gap without."], "structure": {"cell": {"a": 9.551, "c": 9.551}, "sites": [["Ca", "16e", 0.0746, 0.1758, 0.3061], ["Bi", "8d", 0.369, 0.25, 0.125], ["Te", "4a", 0, 0, 0]], "relaxed_in": "r²SCAN+rVV10", "starting_structure": "a guess, made by putting other elements into another crystal's structure, and relaxing or resizing it with learned potentials"}, "values": {"conductivity_W_per_m_K": 1.4, "conductivity_by_axis_W_per_m_K": {"a": 1.4, "b": 1.4, "c": 1.4}, "isotopically_pure_conductivity_W_per_m_K": 1.4, "conductivity_in_100_nm_grains_W_per_m_K": 1.0, "conductivity_by_axis_within_one_100_nm_grain_W_per_m_K": {"a": 1.0, "b": 1.0, "c": 1.1}, "frequency_below_which_heat_is_carried_in_100_nm_grains_cm-1": {"50%": 39, "90%": 78}, "percent_of_heat_by_the_lowest_three_branches_in_100_nm_grains": 78, "lattice_thermal_diffusivity_mm2_per_s": 1.1, "isochoric_heat_capacity_MJ_per_m3_K": 1.29, "heat_carriers": {"median_free_path_nm": 29, "median_speed_km_per_s": 1.9, "median_lifetime_ps": 13, "percent_of_heat_capacity_that_carries_half_the_heat": 0.9}, "frequency_below_which_heat_is_carried_cm-1": {"50%": 33, "90%": 67}, "percent_of_heat_by_frequency_cm-1": {"0 to 20": 23, "20 to 40": 41, "40 to 60": 24, "60 to 80": 5, "80 to 100": 1, "100 to 120": 0, "120 to 140": 1, "over 140": 5}, "percent_of_heat_by_branch": {"1": 30, "2": 25, "3": 29, "4": 2, "5": 1, "6": 1, "7 to 42": 12}, "modes_that_carry_the_most_heat": [{"branch": 3, "at": "q = (1/7, 0, 1/7)", "equivalent_wavevectors": 8, "frequency_cm-1": 25, "speed_km_per_s": 3.4, "lifetime_ps": 23, "percent_of_heat": 3.8}, {"branch": 3, "at": "q = (1/7, 1/7, 1/7)", "equivalent_wavevectors": 8, "frequency_cm-1": 30, "speed_km_per_s": 3.3, "lifetime_ps": 25, "percent_of_heat": 3.4}, {"branch": 3, "at": "q = (1/7, 0, 0)", "equivalent_wavevectors": 4, "frequency_cm-1": 19, "speed_km_per_s": 3.8, "lifetime_ps": 28, "percent_of_heat": 3.3}, {"branch": 1, "at": "q = (1/7, 0, 1/7)", "equivalent_wavevectors": 8, "frequency_cm-1": 14, "speed_km_per_s": 1.9, "lifetime_ps": 60, "percent_of_heat": 3.2}, {"branch": 2, "at": "q = (1/7, 0, 0)", "equivalent_wavevectors": 4, "frequency_cm-1": 10, "speed_km_per_s": 2.0, "lifetime_ps": 93, "percent_of_heat": 3.1}, {"branch": 1, "at": "q = (1/7, 0, 0)", "equivalent_wavevectors": 4, "frequency_cm-1": 10, "speed_km_per_s": 1.9, "lifetime_ps": 86, "percent_of_heat": 2.5}, {"branch": 3, "at": "q = (1/7, 1/7, 0)", "equivalent_wavevectors": 4, "frequency_cm-1": 26, "speed_km_per_s": 3.5, "lifetime_ps": 27, "percent_of_heat": 2.4}, {"branch": 3, "at": "q = (2/7, 1/7, 1/7)", "equivalent_wavevectors": 16, "frequency_cm-1": 42, "speed_km_per_s": 3.1, "lifetime_ps": 11, "percent_of_heat": 2.3}], "heat_capacity_weighted_anharmonic_linewidth_percent_of_frequency": 2.6, "cubic_forces_at_classical_thermal_displacements_percent_of_harmonic": 19, "four_phonon_percent_of_heat_carrying_phonons_scattering": 6, "tunnelling_percent_of_conductivity": 11}, "ground_state": {"method": "r²SCAN+rVV10", "program": "dft", "energy_above_hull_meV_per_atom": 0, "magnetic_order": "none"}, "notes_on_the_results": {"notes": ["The conductivity would be 6% higher without four-phonon scattering, and unchanged in the relaxation-time approximation.", "Our own correction for the longest sound waves, which phono3py's mesh samples poorly, gives 11% of the conductivity.", "The grains' walls are taken to scatter every phonon. The conductivity in grains includes 0.16 W/(m K) of tunnelling, which was calculated again with the walls' scattering added to the modes' widths. The values by axis within one grain include tunnelling.", "Tunnelling isn't calculated again for the mean values without four-phonon scattering and with one isotope of each element, but is held at 0.16 W/(m K).", "By the fitted force constants, the lowest optical mode at Γ is 61 cm⁻¹, moving the atoms mostly along c, with 78% of its kinetic energy on Bi and 22% on Ca; and the lowest mode of the waves that double the cell, at q = (1/2, 1/2, 0), is 42 cm⁻¹, moving the atoms mostly along c, with 61% of its kinetic energy on Bi, 22% on Ca and 18% on Te. A mode can be low because its atoms are heavy, so these shares needn't show which atom is held most loosely.", "A separate calculation of its harmonic spectrum, by frozen waves, found no imaginary mode at its own wavevectors."]}, "run_times": {"this_property": ["Drawing of randomly displaced supercells: 1 s on 4 vCPUs (AMD EPYC).", "r²SCAN+rVV10 single point, 104 runs: from 9 s (42 atoms, 4 k-points) to 68 s (70 atoms, 12 k-points) on 16 vCPUs (AMD EPYC), summing to 35 min.", "r²SCAN DFPT permittivity and Born charges with their ground state (14 atoms, 32 k-points, further k-points of its own for the field's response): 18 s on 16 vCPUs (AMD EPYC).", "phono3py and FourPhonon, phonon Boltzmann transport with three-phonon scattering and randomly sampled four-phonon processes, after a fit of force constants to given forces (14 atoms, 686 three-phonon q-points): 4.6 min on 16 vCPUs (AMD EPYC).", "Together these used 11 vCPU-hours."]}}